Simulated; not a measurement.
{"formula": "Ba2CoF6", "space_group": "I4/mmm", "property": "orbital make-up of the electronic states", "method": {"name": "r²SCAN+U (U = 2.3 eV on Co), with Löwdin's projections of the states", "program": "our DFT code", "known_error": "In our tests on eleven compounds of Cr to Ni, VASP's U, which acts on other orbitals than our DFT code's, gave the d states 1 to 9 points more of the valence edge, in one made the lowest empty state another band's, and moved the d states' centre up by up to 0.4 eV and the anion's p down by up to 0.6 in the five where those were compared, while another choice of orbitals often changes a share by 10 to 60% of itself."}, "notes": ["Our DFT code projects the states on free atoms' orbitals, made orthogonal by Löwdin's method, and our own script averages over energy, so counts and shares are approximate.", "A shell's centre is the mean energy of the middle 80% of its filled states, over all its element's atoms, and its marks are the means around their 10% and 90% points. Its count includes its share of the bonds, so a formally empty shell has one too.", "What a shell has below the lowest energy that is counted, as in the 2s bands of N, O and F, is left out, so its count can be short.", "Energies are from the valence-band top, and states are counted down to −12 eV, or −17 for Ba 5p. A shell may have gaps between its marks, so its centre is a mean and needn't be a level. Weight in a distant band can pull a mark far out, and the centre too.", "The U lowers the filled states of the shell that it acts on and raises the empty ones, so these figures depend on its size.", "The shares of the highest filled and the lowest empty state are means over any states that are degenerate with them. Those within 0.3 eV can differ, since a flatter band nearby can outweigh that state.", "The rest of the states lies in shells that aren't named, such as most elements' outer s, or in no orbital, as between the atoms. Most metals' empty p shells aren't projected on, so their neighbours' counts and shares take in part of that weight.", "The empty d shell of Ba is projected on for the shares, and not for the counts.", "The d shell of Ba is wide enough to take in part of the neighbours' states, so its weight in the filled states can be too high.", "These states are calculated without spin–orbit coupling, which would split Ba 5p.", "The remaining notes are on the crystal's structure and ground state.", "In our tests on five chlorides and bromides, the gap in r²SCAN with a U was up to 1.5 eV too narrow. We have tested no fluoride, whose gap may be several eV too narrow.", "r²SCAN+U can choose the wrong magnetic order, or give one to a crystal that really has none."], "caution": "The crystal's structure or ground state is in some doubt; see the notes after the results.", "values": {"filled_shells": {"Ba 5p": {"electrons_per_atom": 5.9, "centre_eV": -10.67, "lower_mark_eV": -10.9, "upper_mark_eV": -9.6}, "Co 3d": {"electrons_per_atom": 7.2, "centre_eV": -2.19, "lower_mark_eV": -5.4, "upper_mark_eV": -0.1}, "F 2p": {"electrons_per_atom": 5.8, "centre_eV": -3.43, "lower_mark_eV": -5.2, "upper_mark_eV": -2.3}}, "shares_within_0.3_eV_of_the_valence_band_top_percent": {"Co 3d": 86, "F 2p": 14}, "shares_within_0.3_eV_of_the_conduction_band_bottom_percent": {"Co 3d": 95, "F 2p": 4, "Ba 5d": 1, "the rest": 1}, "shares_of_the_highest_filled_state_percent": {"Co 3d": 84, "F 2p": 16}, "shares_of_the_lowest_empty_state_percent": {"Co 3d": 95, "F 2p": 3, "Ba 5d": 1, "the rest": 1}}, "structure": {"cell": {"a": 4.116, "c": 16.069}, "sites": [["Ba", "4e", 0, 0, 0.3491], ["Co", "2a", 0, 0, 0], ["F", "4c", 0, 0.5, 0], ["F", "4d", 0, 0.5, 0.25], ["F", "4e", 0, 0, 0.1221]], "relaxed_in": "r²SCAN+U (U = 2.3 eV on Co)", "starting_structure": "a calculated one from the Materials Project"}, "ground_state": {"method": "r²SCAN+U", "program": "our DFT code", "energy_above_hull_meV_per_atom": 7, "magnetic_order": "antiferromagnetic"}, "notes_on_the_results": {"notes": ["The highest energy at which Ba 5p holds most of the states is −10.31 eV, and the next band begins 3.85 eV above that.", "The remaining notes are on the crystal's structure and ground state.", "Another structure of this formula, one built by analogy with a form of Ba₂CuF₆, in space group Cmce, lies 5 meV per atom below the crystal.", "The electrons with a U may settle in several states, and this is the lowest that a search found in this cell."]}, "run_times": {"this_property": ["Our DFT code, r²SCAN+U single point with density of states, 2 runs (18 atoms, 5×5×5 k-mesh, 10×10×10 k-mesh for the density of states, spin-polarised): 57 to 60 s each on 16 vCPUs (AMD EPYC).", "Of these, the runs added for the analysis of the shells used 16 vCPU-minutes.", "Of these, the runs added for the analysis of the band edges used 15 vCPU-minutes."]}}